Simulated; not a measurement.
{"formula": "MnRu2As", "space_group": "Fm-3m", "property": "band gap", "method": {"name": "HSE06, without phonons or spin–orbit coupling", "program": "dft", "known_error": "In our tests HSE06 closed several narrow gaps, of up to 0.3 eV, and an optical one of 0.75 eV. A zero can also be false where the real crystal has a lower symmetry."}, "notes": ["The run keeps the crystal's symmetry, so it could miss a gap that needs orbitals or charges to order.", "The remaining notes are on the crystal's structure and ground state.", "r²SCAN can give a metal moments that are too large, or that the real one lacks, and can choose the wrong order."], "caution": "The crystal's structure or ground state is in some doubt; see the notes after the results.", "values": {"band_gap_eV": 0.0}, "structure": {"cell": {"a": 6.004}, "sites": [["Mn", "4a", 0, 0, 0], ["Ru", "8c", 0.25, 0.25, 0.25], ["As", "4b", 0.5, 0.5, 0.5]], "relaxed_in": "r²SCAN", "starting_structure": "a calculated one from the Alexandria database"}, "ground_state": {"method": "r²SCAN", "program": "dft", "energy_above_hull_meV_per_atom": 74, "band_gap_eV": 0.0, "magnetic_order": "antiferromagnetic", "kind_of_order_is_decided_in_this_method": false}, "notes_on_the_results": {"notes": ["The remaining notes are on the crystal's structure and ground state.", "The magnetic order is undecided, since the lowest states are too close to rank with confidence.", "In its magnetic order, a distortion strains the crystal by up to 0.6% and shifts atoms by up to 0.03 Å, which is averaged out in the structure that is given."]}, "run_times": {"this_property": ["HSE06 single point with band energies (8 atoms, 196 k-points, bands at 6 k-points, spin-polarised): 41 s on 16 vCPUs (AMD EPYC).", "HSE06 single point (8 atoms, 196 k-points, spin-polarised): 20 s on 16 vCPUs (AMD EPYC).", "Together these used 16 vCPU-minutes."]}}